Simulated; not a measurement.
{"step": "SiHF2* → SiHF* + F*", "face": "tetragonal MoSi₂(112)", "about": "Part of a network of reactions for the thermal atomic layer deposition of MoSi2 on itself. The slab was cut from the crystal at rev-vdW-DF2's lattice (a = 3.215, c = 7.867 Å), and is 8.3 Å thick, with its lowest 57% of atoms held and Si outermost. In rev-vdW-DF2 it had the lowest surface energy of 19 endings of 9 low-index faces that aren't polar, each in its smallest cell, at chemical potentials midway between those of the film's equilibria with its two neighbouring solids. In rev-vdW-DF2's tests of this slab with Cl, CO and an adatom, a finer k-mesh than the energies' moved an energy of adsorption by up to 0.02 eV (1.8%), a wider cell (where the site was the same) by 0.03 eV (2.3%), and more held layers by 0.09 eV (7.4%), where the percentages are of those energies' mean size. Its outer atoms shift off their symmetric places, in patterns that lie within 0.02 eV a cell of one another. The film is taken to be this form of the crystal, though it may grow in another, or be amorphous.", "method": "Plane-wave PAW DFT in our DFT code. rev-vdW-DF2 made the structures and vibrations, from starts that learned potentials proposed, and r²SCAN+rVV10, optB88-vdW and RPBE are single points on those structures. optB88-vdW is close kin to rev-vdW-DF2, so their agreement shows little, and RPBE has no dispersion, so it binds large fragments too weakly. A star marks what is adsorbed. Each fragment is alone in its cell on a clean face, where a film that grows is crowded and rough. Energies are electronic, with no zero-point energy unless they say so. The slab is Mo24Si60, with its lowest 48 atoms held, in a cell of 1.24 nm² by 25 Å, with a dipole correction. Its k-mesh is 2×2 shifted for structures and 3×3 for energies, which are extrapolated from a Gaussian smearing of 0.2 eV. Each energy had a search for lower electronic states. rev-vdW-DF2's also tested for a magnet, and the other methods have spin only where it found one. Wavenumbers are with the slab held still, so by the reduced mass the stretch of a bond to one of its atoms is too low, by up to about half where that atom is much the lighter. Reactants and products are each at their lowest found, and apart, from runs that aren't among those timed here. Atoms count as bonded within 1.22 times the sum of their covalent radii plus 0.1 Å, and hollows of different stacking aren't told apart.", "search": "The learned potential PET-MAD began 18 scans and 40 guesses with the bonds half made, and refined the lowest, which it also tried at 24 other places. DFT tried 2 of the lowest paths, and a lower one may exist. Moves between sites and conformers are taken to be faster than the step. One calculator jumped between all these structures, which is the likely cause of any warning on its trajectory's energy.", "known_errors": ["Against 15 barriers of small molecules on Ru, Rh, Ir and NiAl, derived from measurements (three are those of functionals that match molecular beams, one of them RPBE), the mean absolute error was 0.41 eV (46% of the mean size) in rev-vdW-DF2, 0.50 (55%) in r²SCAN+rVV10, 0.35 (39%) in optB88-vdW and 0.16 (18%) in RPBE. On average rev-vdW-DF2 put the 7 from the gas 0.56 eV (77%) too low, the 5 splittings on the surface 0.29 eV (31%) too low and the 3 recombinations 0.28 eV (22%) too high. In rev-vdW-DF2, 29 differences between them of over 0.2 eV (0.87 on average) were 58% off, and 86% had the right sign. So rev-vdW-DF2 missed our pass mark (0.2 eV and 25%, with differences under 50% off and 85% right in sign). RPBE met it. Trends between faces are barely tested. No measured case had a halogen, a precursor or a large ligand, or was on Mo or a silicide.", "A random 162 steps were searched again on PET-MAD alone, about three times as hard and from another seed. In rev-vdW-DF2 its top was over 0.1 eV lower (about 14% of a typical barrier) in 24, and that much higher in 11. Only 10 of the lower ones were converged saddles that lead to the products, and those were at most 0.5 eV lower.", "As a test of the program alone, VASP made r²SCAN+rVV10 single points on the same structures for 1099 steps of smaller fragments without spin. Its barriers differed from our DFT code's by a mean 0.004 eV (0.6% of their mean size), and by at most 0.03."], "outcome": "The top is a saddle that was converged on DFT's forces, with a negative curvature along its mode. DFT relaxations from its two sides gave the structures before and after it. Those could stop at 0.05 eV/Å, so either may be a shelf and no true minimum. The saddle's mode hardly changes the reacting F–Si distance, so it's mainly another motion, such as a turn, a slide or an approach to the slab.", "top_above_the_reactants_eV": {"rev-vdW-DF2": 0.4, "r²SCAN+rVV10": 0.38, "optB88-vdW": 0.47, "RPBE": 0.67, "range": "0.29 eV, 60% of their mean size (0.09 eV without RPBE)"}, "reaction_energy_eV": {"rev-vdW-DF2": -0.19, "r²SCAN+rVV10": -0.28, "optB88-vdW": -0.12, "RPBE": -0.02, "range": "0.26 eV, 170% of their mean size (0.16 eV without RPBE)", "signs": "too near zero to tell"}, "rates": {"about": "By transition-state theory, at kT/h over the highest in free energy of the top and the two sides, with no tunnelling, diffusion or count of equivalent paths. Where two fragments meet, a constant is per site, and is to be multiplied by both coverages. The adsorbate's atoms vibrate harmonically on a rigid slab, with imaginary modes and those under 50 cm⁻¹ raised to that, which understates the entropy of what is loosely bound.", "°C": [200, 300, 400], "forward": {"rev-vdW-DF2_zero_point_change_to_the_top_eV": -0.01, "rev-vdW-DF2_prefactor_over_the_top_at_300_°C_per_s": "9.0e+11", "log10_rate_constant_per_s": {"rev-vdW-DF2": [7.9, 8.6, 9.1], "r²SCAN+rVV10": [8.0, 8.7, 9.2], "optB88-vdW": [7.1, 8.0, 8.6], "RPBE": [4.9, 6.2, 7.0], "range": [3.1, 2.5, 2.2], "range_without_RPBE": [0.9, 0.7, 0.6]}}, "backward": {"rev-vdW-DF2_zero_point_change_to_the_top_eV": 0.01, "rev-vdW-DF2_prefactor_over_the_top_at_300_°C_per_s": "2.8e+12", "log10_rate_constant_per_s": {"rev-vdW-DF2": [6.1, 7.2, 8.0], "r²SCAN+rVV10": [5.2, 6.5, 7.4], "optB88-vdW": [6.1, 7.2, 8.0], "RPBE": [4.9, 6.2, 7.2], "range": [1.2, 1.0, 0.8], "range_without_RPBE": [0.9, 0.7, 0.6]}}}, "in_rev-vdW-DF2": {"apart": {"SiHF2*": "Si to 1 Si", "F*": "F to 1 Si", "SiHF*": "Si to 1 Mo and 1 Si"}, "along_the_path": {"before": {"eV_against_the_top_on_the_structures_mesh": 0.0, "parting_F1–Si2_Å": 1.64, "bonded": "Si to 1 Mo and 1 Si"}, "top": {"eV_against_the_top_on_the_structures_mesh": 0.0, "parting_F1–Si2_Å": 1.66, "bonded": "Si to 1 Mo and 1 Si"}, "after": {"eV_against_the_top_on_the_structures_mesh": -0.27, "parting_F1–Si2_Å": 2.91, "bonded": "F to 1 Si; Si to 1 Mo and 2 Si"}}, "at_the_top": {"bonds_to_the_slab_Å": {"Si2–Mo(s)": [2.56], "Si2–Si(s)": [2.77]}, "own_bonds_Å": {"F1–Si2": 1.66, "Si2–H3": 1.5, "Si2–F4": 1.64}, "bader_charge_e": -0.28, "bader_charges_e": {"F1": -0.86, "Si2": 2.1, "H3": -0.66, "F4": -0.87}, "work_function_eV": {"clean": 4.58, "with_it": 4.92}, "d_band_centre_of_the_bonded_atoms_when_clean_eV": -0.28, "largest_move_of_a_slab_atom_Å": 0.33, "wavenumbers_cm-1": "23i 49 83 145 174 302 321 703 761 785 829 2109", "structure_Å": "F1 0.00 0.00 2.20; Si2 0.13 1.48 1.46; H3 -1.11 2.17 1.96; F4 1.34 2.15 2.33; Mo(s) 0.61 1.35 -1.06; Si(s) -0.65 -0.60 -0.18"}}, "run_times": ["a search for a fragment's poses with the learned potential PET-MAD (88 atoms): 191 s on 16 vCPUs (AMD EPYC).", "a search for a step's saddles with the learned potential PET-MAD (88 atoms): 824 s on 16 vCPUs (AMD EPYC).", "rev-vdW-DF2 search for a saddle and its ends in our DFT code, with the learned potential PET-MAD choosing the steps (88 atoms): 442 s on 16 vCPUs (AMD EPYC).", "rev-vdW-DF2 relaxation of a slab in our DFT code (84 atoms): 23 s on 16 vCPUs (AMD EPYC).", "rev-vdW-DF2 single point on a slab in our DFT code, with a search for lower electronic states, 3 runs (84 to 88 atoms): 16 to 189 s each on 16 vCPUs (AMD EPYC).", "r²SCAN+rVV10 single point on a slab in our DFT code, with a search for lower electronic states, 2 runs (84 to 88 atoms): 92 to 118 s each on 16 vCPUs (AMD EPYC).", "optB88-vdW single point on a slab in our DFT code, with a search for lower electronic states, 2 runs (84 to 88 atoms): 29 to 32 s each on 16 vCPUs (AMD EPYC).", "RPBE single point on a slab in our DFT code, with a search for lower electronic states, 2 runs (84 to 88 atoms): 23 to 41 s each on 16 vCPUs (AMD EPYC).", "rev-vdW-DF2 force constants of an adsorbate by finite differences in our DFT code (88 atoms): 357 s on 16 vCPUs (Intel Xeon)."]}